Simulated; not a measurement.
{"formula": "RbCdBrCl2", "space_group": "P4/mmm", "property": "effective masses", "method": {"name": "r²SCAN+rVV10 without spin–orbit coupling or phonons, as the bare bands' conductivity masses, averaged over each edge's carriers at 300 K", "program": "The DFT code and BoltzTraP2 26.3.1", "known_error": "In our tests against HSE06 with spin–orbit coupling, r²SCAN's mean masses were 8% off for the electrons of 12 semiconductors and 13% off for the holes of nine, which were mostly too light."}, "notes": ["A carrier's mass is the harmonic mean over directions.", "The distance to the next band is the least at one k-point, among the states within 0.1 eV of the edge.", "The remaining notes are on the crystal's structure and ground state.", "The gap of a halide in r²SCAN+rVV10 is typically 25 to 35% too narrow, by our tests."], "structure": {"cell": {"a": 5.182, "c": 5.461}, "sites": [["Rb", "1a", 0, 0, 0], ["Cd", "1d", 0.5, 0.5, 0.5], ["Br", "1c", 0.5, 0.5, 0], ["Cl", "2e", 0, 0.5, 0.5]], "relaxed_in": "r²SCAN+rVV10", "starting_structure": "a calculated one from the Alexandria database"}, "values": {"electron_mass_mₑ": 0.25, "electron_masses_by_direction_mₑ": {"in the ab plane": 0.27, "along c": 0.23}, "electron_density_of_states_mass_mₑ": 0.25, "effective_density_of_conduction_states_at_300_K_per_cm3": 3.1e+18, "conduction_bottom_at": "Γ", "distance_to_the_next_conduction_band_eV": 3.33, "hole_mass_mₑ": 0.74, "hole_masses_by_direction_mₑ": {"in the ab plane": 1.4, "along c": 0.38}, "hole_density_of_states_mass_mₑ": 1.3, "effective_density_of_valence_states_at_300_K_per_cm3": 3.8e+19, "valence_top_at": "A", "distance_to_the_next_valence_band_eV": 0.11}, "ground_state": {"method": "r²SCAN+rVV10", "program": "dft", "energy_above_hull_meV_per_atom": 36, "magnetic_order": "none"}, "run_times": {"this_property": ["r²SCAN+rVV10 single point with band energies, 3 runs (5 atoms, 5×5×5 k-mesh): from 7 s (bands at 178 k-points) to 10 s (bands at 149 k-points) on 4 vCPUs, summing to 25 s.", "r²SCAN+rVV10 single point with band energies, 3 runs (5 atoms, 5×5×5 k-mesh): from 5 s (bands at 250 k-points) to 7 s (bands at 320 k-points) on 16 vCPUs (Intel Xeon), summing to 19 s.", "BoltzTraP2, band interpolation and Boltzmann transport (5 atoms, 6 bands, 582 irreducible k-points): 18 s on 4 vCPUs (AMD EPYC).", "Together these used 7.9 vCPU-minutes."]}}